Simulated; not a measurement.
{"formula": "Na2Cr2O7", "space_group": "P-1", "property": "band gap", "method": {"name": "HSE06, without phonons or spin–orbit coupling, but for the values that name the coupling", "program": "dft", "known_error": "We have no test on chromates, and in our tests on 35 oxides of other early transition metals with wide gaps, HSE06 lay 1.0 eV above the measured edge of absorption on average."}, "notes": ["The chromate ion also absorbs light below this gap, by an excitation within the ion, so the gap is no edge of absorption.", "Coordinates of k are in the reciprocal axes of the conventional cell."], "values": {"band_gap_eV": 4.03, "gap_type": "indirect", "valence_top_at": "zone-boundary point k = (0.5, 0, 0.5)", "conduction_bottom_at": "zone-boundary point k = (0, 0, 0.5)", "least_direct_gap_eV": 4.1, "least_direct_gap_at": "zone-boundary point k = (0.5, 0, 0.5)", "band_gap_with_spin_orbit_eV": 4.03}, "structure": {"cell": {"a": 7.698, "b": 9.252, "c": 9.936, "alpha": 75.97, "beta": 70.97, "gamma": 70.38}, "sites": [["Na", "2i", 0.0254, 0.0982, 0.2382], ["Na", "2i", 0.033, 0.2663, 0.8547], ["Na", "2i", 0.4682, 0.7897, 0.3194], ["Na", "2i", 0.473, 0.3921, 0.2788], ["Cr", "2i", 0.1719, 0.5899, 0.5813], ["Cr", "2i", 0.2059, 0.1565, 0.4915], ["Cr", "2i", 0.2979, 0.3735, 0.0343], ["Cr", "2i", 0.3207, 0.9091, 0.9478], ["O", "2i", 0.0723, 0.3337, 0.4125], ["O", "2i", 0.0929, 0.1206, 0.6578], ["O", "2i", 0.1164, 0.311, 0.0603], ["O", "2i", 0.1442, 0.8637, 0.9327], ["O", "2i", 0.2062, 0.4154, 0.664], ["O", "2i", 0.2265, 0.0223, 0.4049], ["O", "2i", 0.2296, 0.6956, 0.6575], ["O", "2i", 0.2392, 0.5248, 0.1095], ["O", "2i", 0.2933, 0.914, 0.114], ["O", "2i", 0.3012, 0.5926, 0.4164], ["O", "2i", 0.3304, 0.0753, 0.8537], ["O", "2i", 0.3988, 0.4066, 0.8658], ["O", "2i", 0.4102, 0.1793, 0.4748], ["O", "2i", 0.4664, 0.2324, 0.1197]], "relaxed_in": "r²SCAN", "starting_structure": "a calculated one from the Materials Project"}, "ground_state": {"method": "r²SCAN", "program": "dft", "energy_above_hull_meV_per_atom": 0, "band_gap_eV": 2.83, "magnetic_order": "none"}, "notes_on_the_results": {"notes": ["Spin–orbit coupling doesn't change the gap in r²SCAN on this structure, and so is taken not to change HSE06's."]}, "run_times": {"this_property": ["HSE06 single point with band energies (44 atoms, 18 k-points, bands at 7 k-points): 44 s on 32 vCPUs (AMD EPYC).", "r²SCAN+SOC single point with band energies (44 atoms, 18 k-points, with a search for the band edges over many further k-points): 46 s on 16 vCPUs (AMD EPYC).", "Together these used 36 vCPU-minutes.", "Of these, the runs added for a study of the band edges with spin–orbit coupling (methods run: r²SCAN+SOC) used 12 vCPU-minutes.", "A calculation may also rest on runs that weren't added for it."]}}